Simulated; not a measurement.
{"material": "β-Ga₂O₃/β-Al₁.₅Ga₀.₅O₃ on β-Al₀.₅Ga₁.₅O₃(001)", "family": "junctions of β-Ga₂O₃'s alloys", "design": {"substrate": "beta-Al0.5Ga1.5O3", "face": "001", "first": "beta-Ga2O3", "second": "beta-Al1.5Ga0.5O3"}, "junction": "β-Ga₂O₃/β-Al₁.₅Ga₀.₅O₃ on β-Al₀.₅Ga₁.₅O₃(001)", "structure": "β-gallia", "substrate": "β-Al₀.₅Ga₁.₅O₃", "face": "(001)", "method": {"program": "dft", "version": "0.2.0 for most permittivities and relaxations of superlattices", "settings": "PAW at 520 eV. Each layer is relaxed in r²SCAN as a strained bulk crystal. Its band edges are those of a dielectric-dependent hybrid, which is PBE0 with its share of exact exchange set once to the inverse of the layer's electronic permittivity in r²SCAN. r²SCAN adds the shifts from a finer k-mesh and from spin–orbit coupling. The potentials at the atoms of an r²SCAN superlattice line up the two layers, whose middles are held while the interfaces relax, and the barriers are the mean of its two interfaces'."}, "check_against_measurements": {"summary": "The barrier for electrons was compared with 10 measured junctions of β-(Al,Ga)₂O₃ on β-Ga₂O₃ (Bhuiyan et al., 2020, 2021 and 2023; Wakabayashi et al., 2018), each a valence offset from photoemission plus measured gaps, with up to 52% Al, which was rounded to eighths. Its mean error was 0.07 eV in a value and 0.12 eV in a change between two junctions, but nine of the ten come from one laboratory and are uncertain by 0.15 to 0.2 eV, and four are on (100), which isn't offered here since its calculated value depends by up to 0.2 eV on where the alloy's cell is cut. The barrier for holes, on which the type of alignment rests, failed its check, and the face's effect, alloys with In or more Al, other substrates and the gaps are unchecked.", "properties": {"barrier for electrons": {"bar": "met", "least_change_taken_as_resolved": "0.2 eV"}}, "failed": {"barrier for holes": "an error in a change of 0.133 eV, against a bar of 0.06 and 0.125 for predicting no change"}}, "warnings": "An alloy is one small ordered cell, the interfaces are undoped, and the atoms don't vibrate. Whether a layer could be grown, or would relax its strain, separate or take another structure, is untested.", "definitions": "The barrier for electrons is the second layer's conduction edge less the first's, and that for holes is the first's valence edge less the second's. Of the four methods, the last is the result, and the only one that the check against measurements speaks of. The substrate only sets the lattice in the plane. Strain is positive under tension, against a lattice that in an alloy is interpolated linearly between calculated ones.", "barriers_from_the_first_layer_into_the_second_eV": {"r²SCAN": {"electrons": 1.201, "holes": -0.115}, "HSE06": {"electrons": 1.125, "holes": -0.061}, "dielectric-dependent hybrid": {"electrons": 1.317, "holes": 0.287}, "that hybrid with spin–orbit coupling": {"electrons": 1.317, "holes": 0.286}}, "calculated_alignment": "straddling (type I)", "layers": [{"material": "β-Ga₂O₃", "is_an_ordered_model_of_an_alloy": false, "strains_along_the_cell_vectors_in_the_plane_percent": [-0.91, -1.05], "principal_strains_in_the_plane_percent": [-1.05, -0.91], "strain_along_the_growth_percent": 0.63, "mean_bonds_A": {"Ga–O": 1.989, "Ga–O in tetrahedra": 1.839}, "electronic_permittivity_r2scan": 3.76, "share_of_exact_exchange": 0.266, "orbitals_of_the_edges_r2scan": {"valence": {"O 2p": 0.986, "Ga 3d": 0.007}, "conduction": {"O 2s": 0.321, "O 2p": 0.009, "Ga 4s": 0.654, "Ga 4p": 0.015}}, "gap_eV": {"r²SCAN": 3.12, "HSE06": 4.268, "dielectric-dependent hybrid": 5.15, "that hybrid with spin–orbit coupling": 5.15}, "structure_before_relaxing_A": {"symbols": ["O", "O", "O", "O", "O", "O", "O", "O", "O", "O", "O", "O", "Ga", "Ga", "Ga", "Ga", "Ga", "Ga", "Ga", "Ga"], "cell": [[12.142, 0.0, 0.0], [0.0, 3.007, 0.0], [-1.394873, 0.0, 5.67463]], "positions": [[1.849994, 0.0, 0.624209], [7.920994, 1.5035, 0.624209], [5.66395, 0.0, 1.45838], [11.73495, 1.5035, 1.45838], [9.431875, 0.0, 2.479813], [3.360875, 1.5035, 2.479813], [1.315253, 0.0, 3.194816], [7.386253, 1.5035, 3.194816], [5.083177, 0.0, 4.21625], [-0.987823, 1.5035, 4.21625], [8.897133, 0.0, 5.05042], [2.826133, 1.5035, 5.05042], [7.57573, 0.0, 1.781834], [1.50473, 1.5035, 1.781834], [3.171397, 0.0, 3.892796], [9.242397, 1.5035, 3.892796], [10.763271, 0.0, 1.163299], [4.692271, 1.5035, 1.163299], [-0.016144, 0.0, 4.51133], [6.054856, 1.5035, 4.51133]]}, "structure_after_relaxing_A": {"symbols": ["O", "O", "O", "O", "O", "O", "O", "O", "O", "O", "O", "O", "Ga", "Ga", "Ga", "Ga", "Ga", "Ga", "Ga", "Ga"], "cell": [[12.142, 0.0, 0.0], [0.0, 3.007, 0.0], [-1.383203, 0.0, 5.676808]], "positions": [[1.869191, 0.0, 0.626473], [7.940191, 1.5035, 0.626473], [5.665795, -0.0, 1.442296], [11.736795, 1.5035, 1.442296], [9.440105, 0.0, 2.485892], [3.369105, 1.5035, 2.485892], [1.318692, -0.0, 3.190916], [7.389692, 1.5035, 3.190916], [5.093002, 0.0, 4.234512], [-0.977998, 1.5035, 4.234512], [8.889607, -0.0, 5.050335], [2.818607, 1.5035, 5.050335], [7.559335, -0.0, 1.791732], [1.488335, 1.5035, 1.791732], [3.199462, -0.0, 3.885076], [9.270462, 1.5035, 3.885076], [10.735177, -0.0, 1.147103], [4.664177, 1.5035, 1.147103], [0.023621, 0.0, 4.529705], [6.094621, 1.5035, 4.529705]]}}, {"material": "β-Al₁.₅Ga₀.₅O₃", "is_an_ordered_model_of_an_alloy": true, "strains_along_the_cell_vectors_in_the_plane_percent": [1.87, 2.21], "principal_strains_in_the_plane_percent": [1.87, 2.21], "strain_along_the_growth_percent": -1.09, "mean_bonds_A": {"Al–O": 1.95, "Al–O in tetrahedra": 1.783, "Ga–O in tetrahedra": 1.85}, "electronic_permittivity_r2scan": 3.18, "share_of_exact_exchange": 0.315, "orbitals_of_the_edges_r2scan": {"valence": {"O 2p": 0.979, "Al 3p": 0.01}, "conduction": {"O 2s": 0.298, "O 2p": 0.083, "Al 3s": 0.269, "Al 3p": 0.015, "Ga 4s": 0.334}}, "gap_eV": {"r²SCAN": 4.206, "HSE06": 5.331, "dielectric-dependent hybrid": 6.753, "that hybrid with spin–orbit coupling": 6.753}, "structure_before_relaxing_A": {"symbols": ["O", "O", "O", "O", "O", "O", "O", "O", "O", "O", "O", "O", "Al", "Al", "Al", "Al", "Al", "Ga", "Al", "Ga"], "cell": [[12.142, 0.0, 0.0], [0.0, 3.007, 0.0], [-1.353417, 0.0, 5.4327]], "positions": [[1.854554, 0.0, 0.597597], [7.925554, 1.5035, 0.597597], [5.674604, 0.0, 1.396204], [11.745604, 1.5035, 1.396204], [9.449991, 0.0, 2.37409], [3.378991, 1.5035, 2.37409], [1.338592, 0.0, 3.05861], [7.409592, 1.5035, 3.05861], [5.113979, 0.0, 4.036496], [-0.957021, 1.5035, 4.036496], [8.934029, 0.0, 4.835103], [2.863029, 1.5035, 4.835103], [7.588747, 0.0, 1.705868], [1.517747, 1.5035, 1.705868], [3.199836, 0.0, 3.726833], [9.270836, 1.5035, 3.726833], [10.77177, 0.0, 1.113704], [4.70077, 1.5035, 1.113704], [0.016814, 0.0, 4.318997], [6.087814, 1.5035, 4.318997]]}, "structure_after_relaxing_A": {"symbols": ["O", "O", "O", "O", "O", "O", "O", "O", "O", "O", "O", "O", "Al", "Al", "Al", "Al", "Al", "Ga", "Al", "Ga"], "cell": [[12.142, 0.0, 0.0], [0.0, 3.007, 0.0], [-1.407289, 0.0, 5.439259]], "positions": [[1.716947, -0.0, 0.592535], [7.892316, 1.5035, 0.623251], [5.745509, 0.0, 1.434022], [11.710789, 1.5035, 1.406538], [9.455411, 0.0, 2.343718], [3.275507, 1.5035, 2.355161], [1.2793, -0.0, 3.095541], [7.459204, 1.5035, 3.084098], [4.989202, -0.0, 4.005237], [-0.976078, 1.5035, 4.032721], [9.017764, 0.0, 4.846724], [2.842395, 1.5035, 4.816008], [7.609981, 0.0, 1.729746], [1.435997, 1.5035, 1.705796], [3.12473, -0.0, 3.709513], [9.298714, 1.5035, 3.733462], [10.798444, 0.0, 1.128245], [4.71353, 1.5035, 1.143463], [-0.063733, -0.0, 4.311013], [6.021181, 1.5035, 4.295796]]}}], "superlattice": {"thicknesses_A": {"β-Al₁.₅Ga₀.₅O₃": 13.6, "β-Ga₂O₃": 14.2}, "atoms_held": [1, 4, 7, 10, 13, 16, 19, 21, 23, 25, 26, 28, 31, 34, 37, 39, 41, 44, 46, 48, 51, 53, 54, 56, 58, 60, 63, 66, 69, 72, 75, 78, 80, 82, 85, 88, 91, 93, 95, 98], "structure_before_relaxing_A": {"symbols": ["O", "O", "O", "O", "O", "O", "O", "O", "O", "O", "O", "O", "O", "O", "O", "O", "O", "O", "O", "O", "O", "O", "O", "O", "O", "O", "O", "O", "O", "O", "Al", "Al", "Al", "Al", "Al", "Al", "Al", "Al", "Al", "Al", "Al", "Al", "Al", "Ga", "Ga", "Ga", "Al", "Al", "Ga", "Ga", "O", "O", "O", "O", "O", "O", "O", "O", "O", "O", "O", "O", "O", "O", "O", "O", "O", "O", "O", "O", "O", "O", "O", "O", "O", "O", "O", "O", "O", "O", "Ga", "Ga", "Ga", "Ga", "Ga", "Ga", "Ga", "Ga", "Ga", "Ga", "Ga", "Ga", "Ga", "Ga", "Ga", "Ga", "Ga", "Ga", "Ga", "Ga"], "cell": [[12.142, 0.0, 0.0], [0.0, 3.007, 0.0], [5.16577, 0.0, 27.790168]], "positions": [[1.716947, 0.0, 0.592535], [12.451658, 0.0, 6.031794], [11.044369, 0.0, 11.471053], [7.892316, 1.5035, 0.623251], [6.485027, 1.5035, 6.06251], [5.077738, 1.5035, 11.501769], [5.745509, 0.0, 1.434022], [4.33822, 0.0, 6.873281], [2.930931, 0.0, 12.31254], [11.710789, 1.5035, 1.406538], [10.3035, 1.5035, 6.845797], [8.896211, 1.5035, 12.285056], [9.455411, 0.0, 2.343718], [8.048122, 0.0, 7.782977], [6.640833, 0.0, 13.222236], [3.275507, 1.5035, 2.355161], [1.868218, 1.5035, 7.79442], [12.602929, 1.5035, 13.233679], [1.2793, 0.0, 3.095541], [12.014011, 0.0, 8.5348], [7.459204, 1.5035, 3.084098], [6.051915, 1.5035, 8.523357], [4.989202, 0.0, 4.005237], [3.581913, 0.0, 9.444496], [11.165922, 1.5035, 4.032721], [9.758633, 1.5035, 9.47198], [9.017764, 0.0, 4.846724], [7.610475, 0.0, 10.285983], [2.842395, 1.5035, 4.816008], [13.577106, 1.5035, 10.255267], [7.609981, 0.0, 1.729746], [6.202692, 0.0, 7.169005], [4.795403, 0.0, 12.608264], [1.435997, 1.5035, 1.705796], [12.170708, 1.5035, 7.145055], [10.763419, 1.5035, 12.584314], [3.12473, 0.0, 3.709513], [1.717441, 0.0, 9.148772], [9.298714, 1.5035, 3.733462], [7.891425, 1.5035, 9.172721], [10.798444, 0.0, 1.128245], [9.391155, 0.0, 6.567504], [7.983866, 0.0, 12.006763], [4.71353, 1.5035, 1.143463], [3.306241, 1.5035, 6.582722], [14.040952, 1.5035, 12.021981], [12.078267, 0.0, 4.311013], [10.670978, 0.0, 9.750272], [6.021181, 1.5035, 4.295796], [4.613892, 1.5035, 9.735055], [9.801367, 0.0, 17.063024], [8.418164, 0.0, 22.739832], [3.730367, 1.5035, 17.063024], [14.489164, 1.5035, 22.739832], [13.597971, 0.0, 17.878847], [12.214768, 0.0, 23.555656], [7.526971, 1.5035, 17.878847], [6.143768, 1.5035, 23.555656], [5.230281, 0.0, 18.922443], [15.989078, 0.0, 24.599252], [11.301281, 1.5035, 18.922443], [9.918078, 1.5035, 24.599252], [10.634071, 0.0, 13.950659], [9.250868, 0.0, 19.627467], [7.867665, 0.0, 25.304275], [4.563071, 1.5035, 13.950659], [15.321868, 1.5035, 19.627467], [13.938665, 1.5035, 25.304275], [14.408381, 0.0, 14.994255], [13.025178, 0.0, 20.671063], [11.641975, 0.0, 26.347872], [8.337381, 1.5035, 14.994255], [6.954178, 1.5035, 20.671063], [5.570975, 1.5035, 26.347872], [6.062986, 0.0, 15.810078], [4.679783, 0.0, 21.486886], [15.43858, 0.0, 27.163694], [12.133986, 1.5035, 15.810078], [10.750783, 1.5035, 21.486886], [9.36758, 1.5035, 27.163694], [15.491511, 0.0, 18.228284], [14.108308, 0.0, 23.905091], [9.420511, 1.5035, 18.228284], [8.037308, 1.5035, 23.905091], [12.514841, 0.0, 14.644819], [11.131638, 0.0, 20.321628], [9.748435, 0.0, 25.998435], [6.443841, 1.5035, 14.644819], [5.060638, 1.5035, 20.321628], [15.819435, 1.5035, 25.998435], [6.525353, 0.0, 17.583654], [5.14215, 0.0, 23.260463], [12.596353, 1.5035, 17.583654], [11.21315, 1.5035, 23.260463], [9.339, 0.0, 15.289448], [7.955797, 0.0, 20.966256], [6.572594, 0.0, 26.643064], [3.268, 1.5035, 15.289448], [14.026797, 1.5035, 20.966256], [12.643594, 1.5035, 26.643064]]}, "structure_after_relaxing_A": {"symbols": ["O", "O", "O", "O", "O", "O", "O", "O", "O", "O", "O", "O", "O", "O", "O", "O", "O", "O", "O", "O", "O", "O", "O", "O", "O", "O", "O", "O", "O", "O", "Al", "Al", "Al", "Al", "Al", "Al", "Al", "Al", "Al", "Al", "Al", "Al", "Al", "Ga", "Ga", "Ga", "Al", "Al", "Ga", "Ga", "O", "O", "O", "O", "O", "O", "O", "O", "O", "O", "O", "O", "O", "O", "O", "O", "O", "O", "O", "O", "O", "O", "O", "O", "O", "O", "O", "O", "O", "O", "Ga", "Ga", "Ga", "Ga", "Ga", "Ga", "Ga", "Ga", "Ga", "Ga", "Ga", "Ga", "Ga", "Ga", "Ga", "Ga", "Ga", "Ga", "Ga", "Ga"], "cell": [[12.142, 0.0, 0.0], [0.0, 3.007, 0.0], [5.16577, 0.0, 27.790168]], "positions": [[1.749769, -0.0, 0.630371], [12.451658, 0.0, 6.031794], [11.046261, 0.0, 11.466614], [7.894071, 1.5035, 0.619976], [6.485027, 1.5035, 6.06251], [5.057459, 1.5035, 11.50262], [5.740341, 0.0, 1.414384], [4.33822, 0.0, 6.873281], [2.914279, -0.0, 12.323487], [11.712108, 1.5035, 1.375984], [10.3035, 1.5035, 6.845797], [8.891317, 1.5035, 12.315463], [9.456225, 0.0, 2.34452], [8.048122, 0.0, 7.782977], [6.62004, -0.0, 13.20385], [3.282121, 1.5035, 2.365795], [1.868218, 1.5035, 7.79442], [12.621351, 1.5035, 13.227966], [1.2779, -0.0, 3.097567], [12.014011, 0.0, 8.5348], [7.455462, 1.5035, 3.078682], [6.051915, 1.5035, 8.523357], [4.992668, 0.0, 4.003516], [3.581913, 0.0, 9.444496], [11.16853, 1.5035, 4.024499], [9.758633, 1.5035, 9.47198], [9.017764, 0.0, 4.846724], [7.617895, 0.0, 10.291994], [2.842395, 1.5035, 4.816008], [13.577737, 1.5035, 10.251426], [7.607697, 0.0, 1.720488], [6.202692, 0.0, 7.169005], [4.767151, -0.0, 12.607756], [1.436961, 1.5035, 1.720288], [12.170708, 1.5035, 7.145055], [10.766847, 1.5035, 12.585273], [3.131929, 0.0, 3.710706], [1.717441, 0.0, 9.148772], [9.29685, 1.5035, 3.729628], [7.891425, 1.5035, 9.172721], [10.787631, 0.0, 1.115656], [9.391155, 0.0, 6.567504], [7.986888, -0.0, 12.018962], [4.705076, 1.5035, 1.133513], [3.306241, 1.5035, 6.582722], [14.045235, 1.5035, 12.016852], [12.078267, 0.0, 4.311013], [10.670877, 0.0, 9.748916], [6.021181, 1.5035, 4.295796], [4.61277, 1.5035, 9.734448], [9.810449, 0.0, 17.068304], [8.418164, 0.0, 22.739832], [3.730702, 1.5035, 17.059462], [14.489164, 1.5035, 22.739832], [13.597971, 0.0, 17.878847], [12.218632, 0.0, 23.556404], [7.526971, 1.5035, 17.878847], [6.14722, 1.5035, 23.542296], [5.230281, 0.0, 18.922443], [15.985931, -0.0, 24.599229], [11.301281, 1.5035, 18.922443], [9.914833, 1.5035, 24.594183], [10.614762, -0.0, 13.933884], [9.250868, 0.0, 19.627467], [7.870294, 0.0, 25.303197], [4.58399, 1.5035, 13.946633], [15.321868, 1.5035, 19.627467], [13.946968, 1.5035, 25.318746], [14.397272, -0.0, 15.001055], [13.025178, 0.0, 20.671063], [11.63436, 0.0, 26.325156], [8.334781, 1.5035, 15.026889], [6.954178, 1.5035, 20.671063], [5.575195, 1.5035, 26.29787], [6.067801, 0.0, 15.804705], [4.679783, 0.0, 21.486886], [15.494363, 0.0, 27.204848], [12.120605, 1.5035, 15.809431], [10.750783, 1.5035, 21.486886], [9.368383, 1.5035, 27.163222], [15.491511, 0.0, 18.228284], [14.115641, 0.0, 23.906177], [9.420511, 1.5035, 18.228284], [8.035, 1.5035, 23.900387], [12.49382, -0.0, 14.642963], [11.131638, 0.0, 20.321628], [9.743918, 0.0, 25.988943], [6.453693, 1.5035, 14.643241], [5.060638, 1.5035, 20.321628], [15.819741, 1.5035, 26.014132], [6.525621, 0.0, 17.581736], [5.14215, 0.0, 23.260463], [12.595481, 1.5035, 17.583468], [11.21315, 1.5035, 23.260463], [9.346318, -0.0, 15.29855], [7.955797, 0.0, 20.966256], [6.559741, 0.0, 26.625532], [3.274522, 1.5035, 15.283708], [14.026797, 1.5035, 20.966256], [12.630607, 1.5035, 26.632909]]}}, "run_times": ["r²SCAN relaxation of a strained layer in the DFT code, 2 runs (20 atoms): 13 to 27 s each on 16 vCPUs (AMD EPYC).", "r²SCAN bands and permittivity of a strained layer in the DFT code, 2 runs (20 atoms): 65 to 75 s each on 16 vCPUs (AMD EPYC).", "r²SCAN, HSE06, dielectric-dependent hybrid and spin–orbit levels of a strained layer in the DFT code, 2 runs (20 atoms): 68 to 167 s each on 16 vCPUs (AMD EPYC).", "r²SCAN relaxation of the superlattice (100 atoms): 287 s on 16 vCPUs (Intel Xeon)."]}